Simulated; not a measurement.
{"material": "amorphous SiO₂/largely crystalline HfO₂ with an oxide layer of 50% In and 50% U", "family": "dipole layers between amorphous silica and largely crystalline hafnia", "design": {"dopant": "U", "codopant": "In", "share": 50}, "added_cations_1e14_per_cm2": {"In": 3.63, "U": 3.63}, "method": "Learned potentials made this structure. NEP89 quenched the two films, and PET-MAD relaxed them, and then, with every mass set to 25 u, melted the middle of the stack at 5000 K, held it at 3200 K for 4.5 ps, cooled it to 1400 K in 9 ps and then to 100 K, and relaxed it. r²SCAN at 500 eV (PAW, Γ point, dipole correction) then relaxed it for up to 12 steps, towards 0.12 eV/Å. Atoms tagged 0 stayed where the potentials put them, and those tagged 2 moved as one body. The undoped stacks' and crystalline oxides' values were calculated beforehand in the DFT code, with the same PAW files. A threshold shift is the vacuum step of a blank, which is the same stack with a layer of HfO₂, less this stack's.", "check_against_measurements": "This method missed its check: for six elements, differences between mean shifts were 0.32 V off, where 0.25 was allowed and predicting no change gives 0.44. That supports a large change's direction, and not its size. The other quantities are unchecked. No measured shift was compared for In. No measured shift was compared for U.", "limits": "There is no silicon channel, gate metal or fixed charge, and the layer was put at the interface by hand. The potentials have no explicit long-range electrostatics. PET-MAD's energies favour large dipoles more than r²SCAN's do, so it probably exaggerates differences between layers. The slab's free faces can set its gap. The melt's height is fixed by an assumed volume for each oxide, which the added thickness mostly repeats.", "note": "This is one small glass. Its step scatters from glass to glass by 0.6 to 1.2 V, depending on the layer, so only the mean of many is a prediction. A state's shares are as the DFT code divides it among the atoms, and another division would give other shares.", "zero_of_the_shifts": "The blank only adds HfO₂ to HfO₂, which should shift nothing, yet its vacuum step lies 0.26 ± 0.05 V from that of the stack with no layer, for an unknown cause. So the zero of these shifts is unsure by about that much, and those from the blank were mostly more negative than the measured ones. This layer's mean shift is negative from the blank and positive from the stack with no layer, so the calculation doesn't show which way it moves a threshold.", "threshold_shift_of_all_cells_V": {"mean": -0.14, "standard_error": 0.062, "cells": 125, "mean_from_the_stack_with_no_layer": 0.115}, "r2SCAN": {"vacuum_step_hafnia_less_silica_eV": -1.781, "slab_gap_eV": 1.708, "highest_filled_state_shares": {"Si": 0.02, "O": 0.95, "Hf": 0.0, "In": 0.02, "U": 0.0}, "lowest_empty_state_shares": {"Si": 0.0, "O": 0.11, "Hf": 0.01, "In": 0.0, "U": 0.88}, "threshold_shift_V": -0.311, "largest_force_left_eV_per_angstrom": 0.095, "dopants": {"In": {"effective_coordination_number": 4.42, "oxygen_bond_angstrom": 2.093, "share_of_its_oxygens_on_Si": 0.5, "share_of_its_oxygens_on_Hf": 0.44}, "U": {"effective_coordination_number": 4.6, "oxygen_bond_angstrom": 2.018, "share_of_its_oxygens_on_Si": 0.14, "share_of_its_oxygens_on_Hf": 0.71}}, "Si_O_Si_bridges": 41, "oxygens_on_one_Si": 14, "O_O_bonds": 0}, "structure_from_the_learned_potentials": {"cell_angstrom": [10.5, 10.5, 30.0], "elements": "Si O Si Si Si O O O O Si O O Si O O O O O Si O O Si O O Si Si O Si O Si O O O O Si O O Si O Si O O O Si Si O Si Si Si O Si O O O Si O O O O O O O O Si O O O O O Si O O O Hf Hf Hf Hf Hf Hf O Hf O Hf O O O O O Hf Hf O O O O Hf O O O Hf O O O O O Hf O O O O Hf Hf Hf Hf O O O O O O O O Hf O Hf O O O Hf O O O O Hf O O O O Hf O Hf O O Hf O In O O U O In U O O O O O U O O O U O O O O O O O In In", "tags": "11110110001110111110001100100110001001000111100100111100011001000011011112122121111121212221122221111212121121221211221111211221112211222222122211111111111111111111111111", "positions_angstrom": [[8.591, 7.862, 12.045], [0.012, 0.065, 12.075], [6.058, 9.159, 11.265], [2.634, 7.856, 9.492], [8.864, 7.868, 6.498], [10.358, 2.636, 11.991], [1.871, 7.464, 10.86], [5.533, 2.681, 6.836], [7.373, 4.471, 6.196], [2.384, 2.802, 9.051], [1.878, 7.51, 13.375], [9.267, 4.361, 10.441], [4.917, 4.688, 12.064], [10.433, 10.126, 8.727], [7.56, 9.17, 12.022], [9.013, 1.219, 10.045], [8.863, 7.638, 10.464], [3.21, 1.564, 9.812], [7.647, 7.445, 9.432], [9.747, 3.645, 5.547], [7.304, 3.575, 8.64], [9.928, 2.061, 5.927], [4.182, 5.731, 13.049], [2.715, 0.009, 12.43], [4.35, 5.27, 8.956], [6.373, 3.944, 7.346], [3.29, 9.353, 9.558], [0.784, 9.171, 7.714], [3.167, 4.187, 8.836], [2.084, 2.506, 15.727], [2.963, 1.382, 14.825], [6.188, 0.344, 5.817], [8.029, 0.079, 7.662], [1.421, 7.861, 8.4], [0.187, 3.949, 11.098], [2.064, 2.247, 7.588], [4.922, 0.519, 8.169], [7.308, 0.8, 13.833], [10.311, 8.581, 6.577], [8.949, 4.845, 6.328], [3.718, 6.763, 9.035], [5.267, 6.573, 16.848], [10.167, 7.801, 12.512], [8.407, 4.65, 9.141], [4.161, 0.236, 9.569], [1.906, 10.106, 7.031], [2.13, 1.106, 6.455], [9.53, 1.269, 11.618], [5.07, 1.144, 6.669], [5.334, 5.141, 7.687], [7.579, 5.24, 13.535], [7.804, 6.72, 12.856], [5.332, 0.068, 10.718], [7.394, 5.868, 9.429], [7.746, 10.481, 6.057], [3.649, 1.097, 5.871], [9.071, 6.394, 5.823], [4.987, 5.061, 10.454], [7.45, 1.959, 14.995], [9.815, 1.931, 7.556], [0.899, 1.515, 5.456], [2.125, 6.746, 16.971], [9.45, 4.824, 7.885], [9.256, 0.728, 8.495], [8.181, 7.773, 7.983], [7.981, 8.925, 5.617], [4.083, 3.297, 12.128], [8.241, 1.258, 12.604], [8.751, 1.072, 5.339], [1.021, 6.903, 12.123], [6.38, 8.332, 9.869], [1.13, 3.303, 9.936], [7.161, 9.182, 18.443], [7.054, 9.12, 24.231], [0.124, 5.189, 20.584], [8.804, 6.536, 23.132], [5.302, 1.284, 23.13], [3.514, 5.178, 20.493], [5.302, 6.534, 23.134], [6.455, 4.493, 12.617], [6.823, 5.101, 20.558], [0.597, 2.394, 15.147], [7.07, 5.231, 17.046], [8.72, 0.995, 20.876], [1.801, 10.415, 24.601], [0.152, 6.532, 19.063], [0.057, 5.127, 22.653], [1.887, 6.348, 21.047], [0.053, 9.123, 24.232], [1.802, 6.534, 23.137], [0.049, 10.377, 22.648], [5.158, 1.26, 16.948], [1.975, 9.054, 20.183], [3.551, 10.372, 22.646], [0.053, 3.87, 24.234], [7.054, 2.397, 22.842], [1.8, 2.721, 24.658], [5.252, 6.236, 21.094], [8.738, 2.506, 18.7], [0.124, 9.648, 14.808], [8.712, 6.17, 20.954], [8.804, 7.972, 24.659], [0.118, 1.672, 18.924], [5.302, 10.413, 24.603], [6.99, 10.362, 20.475], [0.054, 7.653, 22.842], [7.082, 3.902, 18.902], [5.376, 0.941, 21.099], [8.801, 10.413, 24.607], [3.752, 10.265, 20.472], [8.804, 1.285, 23.132], [3.553, 9.12, 24.23], [3.527, 10.401, 16.517], [1.802, 7.974, 24.661], [5.373, 9.001, 20.306], [6.897, 1.34, 18.904], [7.055, 10.37, 22.646], [3.552, 7.646, 22.845], [3.282, 9.251, 14.831], [3.727, 6.595, 18.945], [3.342, 3.961, 18.615], [5.283, 2.732, 18.644], [0.052, 2.405, 22.839], [3.673, 5.256, 17.075], [1.787, 9.447, 17.096], [7.054, 7.647, 22.843], [8.8, 5.163, 24.604], [5.363, 8.018, 18.334], [3.793, 9.323, 18.399], [5.451, 9.311, 16.53], [5.303, 2.721, 24.656], [3.549, 5.12, 22.65], [1.984, 2.312, 19.214], [1.88, 1.06, 20.919], [7.05, 5.121, 22.648], [3.552, 2.398, 22.843], [5.301, 5.162, 24.606], [3.551, 3.869, 24.234], [8.804, 2.721, 24.66], [1.8, 1.286, 23.128], [5.382, 4.034, 17.071], [5.303, 7.972, 24.657], [7.053, 3.869, 24.232], [1.802, 5.164, 24.613], [0.051, 0.006, 20.415], [8.592, 6.823, 17.342], [10.26, 9.103, 18.824], [8.736, 7.693, 19.058], [8.692, 0.924, 17.149], [3.954, 7.63, 13.632], [6.996, 0.198, 16.688], [3.787, 1.37, 19.241], [8.964, 4.429, 13.584], [6.772, 6.495, 19.011], [8.667, 3.751, 17.028], [1.715, 3.886, 20.453], [1.826, 7.988, 18.474], [5.144, 3.803, 20.44], [9.372, 3.782, 20.061], [7.116, 5.384, 15.1], [1.37, 9.904, 13.589], [2.306, 1.725, 17.162], [7.668, 10.015, 14.819], [4.995, 8.412, 12.142], [0.765, 5.3, 11.85], [2.704, 4.0, 15.832], [8.442, 8.779, 20.652], [5.77, 0.555, 13.471], [4.122, 1.547, 13.001], [9.216, 3.13, 15.103]]}, "structure_after_r2SCAN": {"cell_angstrom": [10.5, 10.5, 30.0], "elements": "Si O Si Si Si O O O O Si O O Si O O O O O Si O O Si O O Si Si O Si O Si O O O O Si O O Si O Si O O O Si Si O Si Si Si O Si O O O Si O O O O O O O O Si O O O O O Si O O O Hf Hf Hf Hf Hf Hf O Hf O Hf O O O O O Hf Hf O O O O Hf O O O Hf O O O O O Hf O O O O Hf Hf Hf Hf O O O O O O O O Hf O Hf O O O Hf O O O O Hf O O O O Hf O Hf O O Hf O In O O U O In U O O O O O U O O O U O O O O O O O In In", "tags": "11110110001110111110001100100110001001000111100100111100011001000011011112122121111121212221122221111212121121221211221111211221112211222222122211111111111111111111111111", "positions_angstrom": [[8.618, 7.858, 12.012], [-0.066, -0.006, 12.008], [6.035, 9.11, 11.258], [2.628, 7.846, 9.483], [8.864, 7.868, 6.498], [10.38, 2.572, 11.954], [1.871, 7.464, 10.858], [5.533, 2.681, 6.836], [7.373, 4.471, 6.196], [2.384, 2.802, 9.051], [1.915, 7.36, 13.364], [9.259, 4.326, 10.439], [4.993, 4.572, 12.011], [10.433, 10.126, 8.727], [7.542, 9.141, 12.013], [8.975, 1.232, 10.015], [8.891, 7.691, 10.431], [3.198, 1.548, 9.823], [7.657, 7.452, 9.425], [9.747, 3.645, 5.547], [7.304, 3.575, 8.64], [9.928, 2.061, 5.927], [4.33, 5.563, 13.106], [2.668, -0.198, 12.206], [4.35, 5.27, 8.956], [6.373, 3.944, 7.346], [3.285, 9.339, 9.52], [0.784, 9.171, 7.714], [3.167, 4.187, 8.836], [2.048, 2.31, 15.406], [2.919, 1.195, 14.516], [6.188, 0.344, 5.817], [8.029, 0.079, 7.662], [1.421, 7.861, 8.4], [0.177, 3.908, 11.081], [2.064, 2.247, 7.588], [4.922, 0.519, 8.169], [7.294, 0.686, 13.698], [10.311, 8.581, 6.577], [8.949, 4.845, 6.328], [3.718, 6.763, 9.035], [5.18, 6.436, 16.472], [10.197, 7.763, 12.494], [8.408, 4.646, 9.139], [4.135, 0.217, 9.539], [1.906, 10.106, 7.031], [2.13, 1.106, 6.455], [9.519, 1.24, 11.561], [5.07, 1.144, 6.669], [5.334, 5.141, 7.687], [7.651, 5.154, 13.354], [7.835, 6.668, 12.758], [5.268, 0.047, 10.747], [7.418, 5.875, 9.465], [7.746, 10.481, 6.057], [3.649, 1.097, 5.871], [9.071, 6.394, 5.823], [4.99, 5.05, 10.44], [7.419, 1.815, 14.895], [9.815, 1.931, 7.556], [0.899, 1.515, 5.456], [2.096, 6.569, 16.667], [9.45, 4.824, 7.885], [9.256, 0.728, 8.495], [8.181, 7.773, 7.983], [7.981, 8.925, 5.617], [4.175, 3.18, 12.06], [8.211, 1.262, 12.517], [8.751, 1.072, 5.339], [1.04, 6.837, 12.102], [6.382, 8.342, 9.847], [1.118, 3.276, 9.917], [7.158, 8.926, 18.187], [7.022, 8.877, 23.918], [0.099, 4.938, 20.29], [8.772, 6.292, 22.819], [5.269, 1.041, 22.817], [3.481, 4.943, 20.176], [5.269, 6.29, 22.82], [6.57, 4.383, 12.424], [6.777, 4.842, 20.264], [0.55, 2.172, 14.863], [7.12, 4.981, 16.814], [8.679, 0.785, 20.506], [1.768, 10.172, 24.288], [0.118, 6.301, 18.764], [0.024, 4.884, 22.34], [1.855, 6.111, 20.729], [0.021, 8.879, 23.919], [1.769, 6.291, 22.824], [0.017, 10.133, 22.335], [5.148, 1.122, 16.652], [1.932, 8.83, 19.915], [3.518, 10.128, 22.333], [0.021, 3.627, 23.921], [7.021, 2.154, 22.529], [1.768, 2.477, 24.344], [5.223, 6.0, 20.772], [8.698, 2.227, 18.532], [0.183, 9.546, 14.706], [8.673, 5.97, 20.624], [8.772, 7.728, 24.346], [0.099, 1.457, 18.658], [5.269, 10.169, 24.289], [6.94, 10.096, 20.184], [0.021, 7.41, 22.529], [7.04, 3.596, 18.655], [5.337, 0.705, 20.783], [8.768, 10.17, 24.293], [3.715, 10.019, 20.177], [8.771, 1.042, 22.818], [3.521, 8.877, 23.917], [3.518, 10.273, 16.32], [1.77, 7.731, 24.347], [5.339, 8.761, 20.002], [6.827, 1.067, 18.608], [7.022, 10.127, 22.333], [3.519, 7.403, 22.531], [3.311, 9.121, 14.705], [3.713, 6.341, 18.618], [3.307, 3.724, 18.294], [5.223, 2.52, 18.334], [0.02, 2.161, 22.526], [3.649, 5.06, 16.75], [1.743, 9.282, 16.892], [7.021, 7.404, 22.53], [8.767, 4.919, 24.29], [5.338, 7.756, 18.01], [3.76, 9.044, 18.103], [5.482, 9.159, 16.29], [5.27, 2.477, 24.343], [3.516, 4.876, 22.337], [1.961, 2.08, 18.899], [1.862, 0.83, 20.613], [7.018, 4.878, 22.335], [3.519, 2.154, 22.53], [5.268, 4.918, 24.293], [3.519, 3.626, 23.92], [8.772, 2.478, 24.346], [1.767, 1.043, 22.815], [5.367, 3.89, 16.822], [5.27, 7.728, 24.344], [7.02, 3.625, 23.918], [1.77, 4.92, 24.3], [0.031, -0.249, 20.121], [8.575, 6.621, 17.062], [10.238, 8.852, 18.514], [8.728, 7.444, 18.793], [8.695, 0.708, 16.951], [4.005, 7.464, 13.611], [7.0, -0.002, 16.489], [3.74, 1.085, 18.89], [9.056, 4.381, 13.435], [6.736, 6.211, 18.678], [8.687, 3.558, 16.836], [1.67, 3.653, 20.125], [1.793, 7.776, 18.174], [5.081, 3.566, 20.152], [9.294, 3.544, 19.869], [7.148, 5.218, 14.904], [1.37, 9.789, 13.436], [2.265, 1.538, 16.852], [7.733, 9.885, 14.636], [4.971, 8.324, 12.094], [0.793, 5.248, 11.808], [2.659, 3.803, 15.535], [8.47, 8.582, 20.379], [5.757, 0.41, 13.399], [4.142, 1.317, 12.668], [9.2, 2.978, 14.877]]}, "run_times": ["melt and quench of 2 cells with the learned potential PET-MAD, 64 runs (170 atoms): 2,720 to 5,560 s each on 4 vCPUs (AMD EPYC, Intel Xeon).", "r²SCAN relaxation, 128 runs (170 atoms): 458 to 3,159 s each on 16 vCPUs (AMD EPYC, Intel Xeon).", "HSE06 single point, 4 runs (170 atoms): 828 to 1,350 s each on 16 vCPUs (AMD EPYC, Intel Xeon)."]}